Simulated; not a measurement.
{"step": "N(CH3)2* → CH3NCH2* + H*", "face": "HfN(100)", "about": "Part of a network of reactions for the thermal atomic layer deposition of HfN on itself. The slab was cut from the crystal at rev-vdW-DF2's lattice (a = 4.529 Å), and is 6.9 Å thick, with its lowest 50% of atoms held and Hf and N outermost. In rev-vdW-DF2 it had the lowest surface energy of 6 endings with the film's own formula, of 6 low-index faces that aren't polar, each in its smallest cell. In rev-vdW-DF2's tests of this slab with Cl, CO and an adatom, a finer k-mesh than the energies' moved an energy of adsorption by up to 0.02 eV (1.1%), a wider cell (where the site was the same) by 0.01 eV (0.6%), and more held layers by 0.07 eV (3.0%), where the percentages are of those energies' mean size. Its low work function can bring the program's warning of density in the vacuum, but 7.5 Å more vacuum moved the energies of NH₃, NH₂ and Br by at most 0.001 eV (0.1% of their binding). Vibrations are taken on a rigid slab, so by the reduced mass the stretch of a bond to one of its N, other than H's, can be a quarter or more too low.", "method": "Plane-wave PAW DFT in our DFT code. rev-vdW-DF2 made the structures and vibrations, from starts that learned potentials proposed, and r²SCAN+rVV10, optB88-vdW and RPBE are single points on those structures. optB88-vdW is close kin to rev-vdW-DF2, so their agreement shows little, and RPBE has no dispersion, so it binds large fragments too weakly. A star marks what is adsorbed. Each fragment is alone in its cell on a clean face, where a film that grows is crowded and rough. Energies are electronic, with no zero-point energy unless they say so. The slab is Hf40N40, with its lowest 40 atoms held, in a cell of 1.03 nm² by 25 Å, with a dipole correction. Its k-mesh is 2×2 shifted for structures and 3×3 for energies, which are extrapolated from a Gaussian smearing of 0.2 eV. Each energy had a search for lower electronic states. rev-vdW-DF2's also tested for a magnet, and the other methods have spin only where it found one. Wavenumbers are with the slab held still, so by the reduced mass the stretch of a bond to one of its atoms is too low, by up to about half where that atom is much the lighter. Reactants and products are each at their lowest found, and apart, from runs that aren't among those timed here. Atoms count as bonded within 1.22 times the sum of their covalent radii plus 0.1 Å, and hollows of different stacking aren't told apart.", "search": "The learned potential PET-MAD began 18 scans and 40 guesses with the bonds half made, and refined the lowest, which it also tried at 24 other places. Another learned potential climbed from 32 copies of the lowest tops. DFT tried 1 of the lowest paths, and a lower one may exist. Moves between sites and conformers are taken to be faster than the step. One calculator jumped between all these structures, which is the likely cause of any warning on its trajectory's energy.", "known_errors": ["Against 15 barriers of small molecules on Ru, Rh, Ir and NiAl, derived from measurements (three are those of functionals that match molecular beams, one of them RPBE), the mean absolute error was 0.41 eV (46% of the mean size) in rev-vdW-DF2, 0.50 (55%) in r²SCAN+rVV10, 0.35 (39%) in optB88-vdW and 0.16 (18%) in RPBE. On average rev-vdW-DF2 put the 7 from the gas 0.56 eV (77%) too low, the 5 splittings on the surface 0.29 eV (31%) too low and the 3 recombinations 0.28 eV (22%) too high. In rev-vdW-DF2, 29 differences between them of over 0.2 eV (0.87 on average) were 58% off, and 86% had the right sign. So rev-vdW-DF2 missed our pass mark (0.2 eV and 25%, with differences under 50% off and 85% right in sign). RPBE met it. Trends between faces are barely tested. No measured case had a halogen, a precursor or a large ligand, or was on Mo or a silicide.", "A random 162 steps were searched again on PET-MAD alone, about three times as hard and from another seed. In rev-vdW-DF2 its top was over 0.1 eV lower (about 14% of a typical barrier) in 24, and that much higher in 11. Only 10 of the lower ones were converged saddles that lead to the products, and those were at most 0.5 eV lower.", "As a test of the program alone, VASP made r²SCAN+rVV10 single points on the same structures for 1099 steps of smaller fragments without spin. Its barriers differed from our DFT code's by a mean 0.004 eV (0.6% of their mean size), and by at most 0.03."], "outcome": "The top is a saddle that was converged on DFT's forces, with a negative curvature along its mode. DFT relaxations from its two sides gave the structures before and after it. Those could stop at 0.05 eV/Å, so either may be a shelf and no true minimum.", "top_above_the_reactants_eV": {"rev-vdW-DF2": 0.8, "r²SCAN+rVV10": 0.85, "optB88-vdW": 0.78, "RPBE": 0.99, "range": "0.21 eV, 25% of their mean size (0.07 eV without RPBE)"}, "reaction_energy_eV": {"rev-vdW-DF2": 0.17, "r²SCAN+rVV10": -0.11, "optB88-vdW": 0.03, "RPBE": 0.11, "range": "0.28 eV, 267% of their mean size (0.28 eV without RPBE)", "signs": "differ"}, "rates": {"about": "By transition-state theory, at kT/h over the highest in free energy of the top and the two sides, with no tunnelling, diffusion or count of equivalent paths. Where two fragments meet, a constant is per site, and is to be multiplied by both coverages. The adsorbate's atoms vibrate harmonically on a rigid slab, with imaginary modes and those under 50 cm⁻¹ raised to that, which understates the entropy of what is loosely bound.", "°C": [200, 300, 400], "forward": {"rev-vdW-DF2_zero_point_change_to_the_top_eV": -0.11, "rev-vdW-DF2_prefactor_over_the_top_at_300_°C_per_s": "4.1e+11", "log10_rate_constant_per_s": {"rev-vdW-DF2": [4.2, 5.6, 6.5], "r²SCAN+rVV10": [3.7, 5.1, 6.1], "optB88-vdW": [4.5, 5.8, 6.7], "RPBE": [2.2, 3.9, 5.1], "range": [2.3, 1.9, 1.6], "range_without_RPBE": [0.8, 0.7, 0.6]}}, "backward": {"rev-vdW-DF2_zero_point_change_to_the_top_eV": 0.06, "rev-vdW-DF2_prefactor_over_the_top_at_300_°C_per_s": "4.3e+12", "log10_rate_constant_per_s": {"rev-vdW-DF2": [5.2, 6.5, 7.4], "r²SCAN+rVV10": [1.8, 3.7, 5.0], "optB88-vdW": [4.1, 5.6, 6.6], "RPBE": [2.7, 4.4, 5.6], "range": [3.4, 2.8, 2.4], "range_without_RPBE": [3.4, 2.8, 2.4]}}}, "in_rev-vdW-DF2": {"apart": {"N(CH3)2*": "N to 1 Hf", "CH3NCH2*": "C to 1 Hf; N to 1 Hf", "H*": "H to 1 Hf"}, "along_the_path": {"before": {"eV_against_the_top_on_the_structures_mesh": -0.68, "parting_C6–H7_Å": 1.13, "bonded": "N to 1 Hf"}, "top": {"eV_against_the_top_on_the_structures_mesh": 0.0, "parting_C6–H7_Å": 2.09, "bonded": "N to 1 Hf; H to 1 Hf"}, "after": {"eV_against_the_top_on_the_structures_mesh": -0.02, "parting_C6–H7_Å": 2.69, "bonded": "N to 1 Hf; H to 1 Hf"}}, "at_the_top": {"bonds_to_the_slab_Å": {"N5–Hf(s)": [2.31], "H7–Hf(s)": [1.99]}, "own_bonds_Å": {"C1–H2": 1.11, "C1–H3": 1.1, "C1–H4": 1.1, "C1–N5": 1.46, "N5–C6": 1.3, "C6–H8": 1.1, "C6–H9": 1.09}, "bader_charge_e": -0.7, "bader_charges_e": {"C1": 0.32, "H2": -0.02, "H3": 0.01, "H4": 0.01, "N5": -1.21, "C6": 0.62, "H7": -0.51, "H8": 0.04, "H9": 0.06}, "work_function_eV": {"clean": 2.87, "with_it": 2.73}, "d_band_centre_of_the_bonded_atoms_when_clean_eV": 1.44, "largest_move_of_a_slab_atom_Å": 0.17, "wavenumbers_cm-1": "103i 80 103 177 207 216 295 434 505 537 741 938 956 1067 1091 1212 1257 1365 1401 1425 1441 1547 2830 2944 2995 3009 3125", "structure_Å": "C1 0.00 0.00 2.91; H2 -0.34 -0.97 2.49; H3 -0.19 -0.03 4.00; H4 1.08 0.10 2.73; N5 -0.72 1.09 2.26; C6 -1.82 1.47 2.83; H7 -3.43 0.43 2.00; H8 -2.11 1.10 3.82; H9 -2.37 2.32 2.42; Hf(s) -0.51 1.39 -0.02; Hf(s) -3.58 0.37 0.02"}}, "run_times": ["a search for a fragment's poses with the learned potential PET-MAD (89 atoms): 478 s on 16 vCPUs (AMD EPYC).", "a search for a step's saddles with the learned potential PET-MAD (89 atoms): 1,081 s on 16 vCPUs (Intel Xeon).", "rev-vdW-DF2 search for a saddle and its ends in our DFT code, with the learned potential PET-MAD choosing the steps (89 atoms): 266 s on 16 vCPUs (AMD EPYC).", "rev-vdW-DF2 relaxation of a slab in our DFT code (80 atoms): 41 s on 16 vCPUs (AMD EPYC).", "rev-vdW-DF2 single point on a slab in our DFT code, with a search for lower electronic states, 3 runs (80 to 89 atoms): 50 to 758 s each on 16 vCPUs (AMD EPYC, Intel Xeon).", "r²SCAN+rVV10 single point on a slab in our DFT code, with a search for lower electronic states, 2 runs (80 to 89 atoms): 185 to 452 s each on 16 vCPUs (AMD EPYC, Intel Xeon).", "optB88-vdW single point on a slab in our DFT code, with a search for lower electronic states, 2 runs (80 to 89 atoms): 68 to 183 s each on 16 vCPUs (AMD EPYC, Intel Xeon).", "RPBE single point on a slab in our DFT code, with a search for lower electronic states, 2 runs (80 to 89 atoms): 60 to 106 s each on 16 vCPUs (AMD EPYC, Intel Xeon).", "searches for saddles and their ends with a learned potential, and not DFT (89 atoms): 29 s on one shared H100.", "rev-vdW-DF2 force constants of an adsorbate by finite differences in our DFT code, 2 runs (89 atoms): 565 to 686 s each on 16 vCPUs (AMD EPYC)."]}